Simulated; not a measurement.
{"formula": "BaRhSb", "space_group": "P2_13", "property": "optical response and colour of a metal", "method": {"name": "r²SCAN+rVV10", "program": "dft", "known_error": "In our tests on 21 metals, its reflectance near 633 nm missed the measured one by 4 percentage points in the median, but by 19 to 28 in copper, TiN and AuAl₂, and in an earlier test by 38 in VN."}, "notes": ["The spectrum is that of independent particles, without local fields or spin–orbit coupling. The free electrons' damping isn't calculated, but taken as 0.1 eV. The transitions between bands are smeared by 0.1 eV, and their lifetimes, which would smooth peaks and dips, are left out.", "A reflectance is a flat surface's at normal incidence, and the colour is that of its mirror reflection in daylight. They and ε are means over polarisations. The film is free-standing and has that mean ε, and the sunlight is AM1.5G. The sphere is far smaller than the wavelength, and a value for a range is a mean over photon energy.", "The lowest plasmon is taken as the first energy at which ε₁ rises through zero with an ε₂ under 2, or under 5 if that zero is sharp. The strongest peak of energy loss can lie far higher. Over 8 eV ε₁ often grazes zero, so the plasmon can be many eV wide, and another zero could have counted. Its energy hasn't been tested against measurement."], "values": {"unscreened_plasma_energy_of_free_electrons_eV": 2.23, "lowest_plasmon_eV": 11.21, "interband_onset_eV": null, "reflectance_percent": {"450 nm": 49, "550 nm": 50, "633 nm": 52, "650 nm": 52}, "permittivity_at_633_nm": {"ε1": 0.46, "ε2": 19}, "interband_ε2": {"0.5 eV": 26, "0.75 eV": 30, "1 eV": 25, "1.25 eV": 21, "1.5 eV": 14, "2 eV": 18, "3 eV": 5.9, "5 eV": 6.2}, "colour_CIELAB": {"L*": 76, "a*": 0, "b*": 1, "C*": 1}, "sunlight_absorbed_by_an_opaque_piece_percent": 50, "daylight_through_a_10_nm_film_percent": 29, "absorption_of_a_small_sphere_in_water_um2_per_um3": {"400 to 700 nm": 24, "700 to 1350 nm": 6.4}, "mean_interband_ε2_from_800_to_2500_nm": 24}, "structure": {"cell": {"a": 7.01}, "sites": [["Ba", "4a", 0.1025, 0.1025, 0.1025], ["Rh", "4a", 0.8362, 0.8362, 0.8362], ["Sb", "4a", 0.4095, 0.4095, 0.4095]], "relaxed_in": "r²SCAN+rVV10", "starting_structure": "a calculated one from the Open Quantum Materials Database"}, "ground_state": {"method": "r²SCAN+rVV10", "program": "dft", "energy_above_hull_meV_per_atom": 18, "magnetic_order": "none"}, "notes_on_the_results": {"notes": ["The mean ε₁ first rises through zero at 0.38 eV, but with an ε₂ of 38 that is too damped to count as a plasmon. The lowest zero that is sharp, or has little loss, is the plasmon at 11.21 eV.", "Up to 8 eV, the mean ε₂ of the transitions between bands has a local peak of 20 at 1.9 eV. It is already over 1 at 0.3 eV, the lowest energy that is looked at, so no onset is given. A clear window, in which it stays under 1 just above the plasmon, is looked for only where the plasmon lies under 5 eV.", "Between 0.5 and 5 eV, a small sphere of it in water absorbs with its most prominent peak at 3.00 eV, where its cross-section for each volume is 47 μm² per μm³ and ε is −1.2 + 5.9i. By 5 eV that cross-section has risen further, to 60. The sphere's plasmon needs ε₁ near −3.5 and a small ε₂.", "The remaining notes are on the crystal's structure and ground state.", "The crystal lies 18 meV per atom above another structure of this formula, one built by analogy with a form of BaRhSn, in space group P2_1/c."]}, "run_times": {"this_property": ["r²SCAN+rVV10 single point with independent-particle optics (12 atoms, 250 k-points, 219 bands, k·p interpolation between the k-points): 3.0 min on 4 vCPUs (AMD EPYC)."]}}